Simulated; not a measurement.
{"formula": "Rb2NaAsF6", "space_group": "Fm-3m", "property": "band gap", "method": {"name": "HSE06, without phonons or spin–orbit coupling, but for the values that name the coupling", "program": "dft"}, "structure": {"cell": {"a": 8.628}, "sites": [["Rb", "8c", 0.25, 0.25, 0.25], ["Na", "4a", 0, 0, 0], ["As", "4b", 0.5, 0.5, 0.5], ["F", "24e", 0.2617, 0, 0]], "relaxed_in": "r²SCAN", "starting_structure": "a calculated one from the Materials Project"}, "values": {"band_gap_eV": 5.99, "gap_type": "indirect", "valence_top_at": "W", "conduction_bottom_at": "L", "least_direct_gap_eV": 6.08, "least_direct_gap_at": "L", "band_gap_with_spin_orbit_eV": 5.96}, "ground_state": {"method": "r²SCAN", "program": "dft", "energy_above_hull_meV_per_atom": 47, "band_gap_eV": 5.02, "magnetic_order": "none"}, "notes_on_the_results": {"notes": ["The gap with spin–orbit coupling is HSE06's, less the 0.03 eV that the coupling takes from the gap in r²SCAN on this structure."], "on_the_method": {"known_error": "In our tests on ten ionic halides to which it gave 4 to 6 eV, HSE06 was 1.1 to 2.6 eV narrower than the measured band gap."}}, "run_times": {"this_property": ["HSE06 single point with band energies (10 atoms, 3×3×3 k-mesh, bands at 3 k-points): 5 s on 16 vCPUs (Intel Xeon).", "r²SCAN+SOC single point with band energies (10 atoms, 4×4×4 k-mesh, with a search for the band edges over many further k-points): 5 s on 16 vCPUs (Intel Xeon).", "Together these used 2.7 vCPU-minutes.", "Of these, the runs added for a study of the band edges with spin–orbit coupling (methods run: r²SCAN+SOC) used 80 vCPU-seconds.", "A calculation may also rest on runs that weren't added for it."]}}